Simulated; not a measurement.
{"formula": "BiSb3Te6", "space_group": "P2_1/m", "property": "infrared spectrum", "method": {"name": "r²SCAN+rVV10, from the harmonic vibrations at Γ and the Born charges, with the response to a field in r²SCAN", "program": "dft", "known_error": "In our tests of r²SCAN on 200 measured infrared and Raman lines of 41 crystals, half of the frequencies were within 1.6% and nine in ten within 7%, soft ones worst, but no intensity was compared with a measurement."}, "notes": ["By symmetry, the optical modes are 20Ag + 10Bg, seen in Raman spectra alone; and 9Au + 18Bu, seen in infrared spectra alone.", "Only a few kinds of bond are examined in naming a mode's motion, so it may also stretch others.", "The lines are at their harmonic, transverse frequencies. Stability away from Γ wasn't calculated. Intensities are areas, averaged over directions and for a mole of the formula as it's written. A relative one has the largest as 100, and is null where symmetry forbids the line. Brackets give the direction of the field that is absorbed. Only the main shares of the kinetic energy are given.", "The remaining notes are on the crystal's structure and ground state.", "Without spin–orbit coupling, the gap in r²SCAN+rVV10 of a compound of Pb, Bi or Po can be far wider than the real one, as it is in PbTe and Bi₂Te₃.", "With spin–orbit coupling a gap in r²SCAN+rVV10 is usually too narrow, so it needn't be nearer the real one than the gap without."], "caution": "Some of these results are doubtful; see the notes after them.", "values": {"infrared_active_lines": 27, "strongest_line_cm-1": 75, "its_intensity_km_per_mol": 1450, "total_intensity_km_per_mol": 4221, "highest_polar_longitudinal_frequency_cm-1": 173, "lines": [{"frequency_cm-1": 18, "symmetry": "Au (∥ b)", "relative_intensity": 0, "raman_active": false, "kinetic_energy": "Te 57%, Sb 37%"}, {"frequency_cm-1": 20, "symmetry": "Bu (⊥ b)", "relative_intensity": 2, "raman_active": false, "kinetic_energy": "Te 58%, Bi 22%, Sb 20%"}, {"frequency_cm-1": 26, "symmetry": "Ag", "relative_intensity": null, "raman_active": true, "kinetic_energy": "Te 60%, Sb 35%"}, {"frequency_cm-1": 28, "symmetry": "Bg", "relative_intensity": null, "raman_active": true, "kinetic_energy": "Te 49%, Sb 35%, Bi 16%"}, {"frequency_cm-1": 29, "symmetry": "Bu (⊥ b)", "relative_intensity": 2, "raman_active": false, "kinetic_energy": "Te 56%, Sb 31%"}, {"frequency_cm-1": 30, "symmetry": "Ag", "relative_intensity": null, "raman_active": true, "kinetic_energy": "Bi 62%, Te 29%"}, {"frequency_cm-1": 37, "symmetry": "Bu (⊥ b)", "relative_intensity": 17, "raman_active": false, "kinetic_energy": "Te 51%, Sb 26%, Bi 23%"}, {"frequency_cm-1": 39, "symmetry": "Ag", "relative_intensity": null, "raman_active": true, "kinetic_energy": "Te 60%, Sb 39%"}, {"frequency_cm-1": 41, "symmetry": "Au (∥ b)", "relative_intensity": 3, "raman_active": false, "kinetic_energy": "Te 46%, Sb 28%, Bi 26%"}, {"frequency_cm-1": 41, "symmetry": "Bg", "relative_intensity": null, "raman_active": true, "kinetic_energy": "Bi 58%, Te 33%"}, {"frequency_cm-1": 46, "symmetry": "Ag", "relative_intensity": null, "raman_active": true, "kinetic_energy": "Te 47%, Sb 38%"}, {"frequency_cm-1": 47, "symmetry": "Bu (⊥ b)", "relative_intensity": 2, "raman_active": false, "kinetic_energy": "Te 47%, Sb 35%, Bi 18%"}, {"frequency_cm-1": 48, "symmetry": "Au (∥ b)", "relative_intensity": 0, "raman_active": false, "kinetic_energy": "Te 38%, Sb 35%, Bi 27%"}, {"frequency_cm-1": 48, "symmetry": "Bg", "relative_intensity": null, "raman_active": true, "kinetic_energy": "Sb 58%, Te 42%"}, {"frequency_cm-1": 50, "symmetry": "Bg", "relative_intensity": null, "raman_active": true, "kinetic_energy": "Te 57%, Sb 39%"}, {"frequency_cm-1": 58, "symmetry": "Ag", "relative_intensity": null, "raman_active": true, "kinetic_energy": "Te 51%, Sb 27%, Bi 22%"}, {"frequency_cm-1": 63, "symmetry": "Bu (⊥ b)", "relative_intensity": 14, "raman_active": false, "kinetic_energy": "Te 53%, Bi 28%, Sb 19%", "motion": "stretches Bi–Te"}, {"frequency_cm-1": 63, "symmetry": "Ag", "relative_intensity": null, "raman_active": true, "kinetic_energy": "Te 62%, Sb 30%"}, {"frequency_cm-1": 65, "symmetry": "Ag", "relative_intensity": null, "raman_active": true, "kinetic_energy": "Te 59%, Sb 22%, Bi 19%"}, {"frequency_cm-1": 71, "symmetry": "Bu (⊥ b)", "relative_intensity": 6, "raman_active": false, "kinetic_energy": "Te 71%, Sb 24%"}, {"frequency_cm-1": 74, "symmetry": "Bu (⊥ b)", "relative_intensity": 3, "raman_active": false, "kinetic_energy": "Te 74%, Sb 23%"}, {"frequency_cm-1": 75, "symmetry": "Au (∥ b)", "relative_intensity": 100, "raman_active": false, "kinetic_energy": "Te 50%, Sb 43%", "motion": "stretches Sb–Te"}, {"frequency_cm-1": 78, "symmetry": "Bg", "relative_intensity": null, "raman_active": true, "kinetic_energy": "Te 85%", "motion": "stretches Sb–Te and Bi–Te"}, {"frequency_cm-1": 79, "symmetry": "Ag", "relative_intensity": null, "raman_active": true, "kinetic_energy": "Te 73%, Sb 25%"}, {"frequency_cm-1": 80, "symmetry": "Au (∥ b)", "relative_intensity": 8, "raman_active": false, "kinetic_energy": "Te 55%, Sb 45%", "motion": "stretches Sb–Te"}, {"frequency_cm-1": 81, "symmetry": "Bg", "relative_intensity": null, "raman_active": true, "kinetic_energy": "Sb 73%, Te 26%", "motion": "stretches Sb–Te"}, {"frequency_cm-1": 84, "symmetry": "Ag", "relative_intensity": null, "raman_active": true, "kinetic_energy": "Te 85%", "motion": "stretches Bi–Te and Sb–Te"}, {"frequency_cm-1": 88, "symmetry": "Ag", "relative_intensity": null, "raman_active": true, "kinetic_energy": "Te 84%", "motion": "stretches Bi–Te"}, {"frequency_cm-1": 92, "symmetry": "Bu (⊥ b)", "relative_intensity": 43, "raman_active": false, "kinetic_energy": "Te 77%, Sb 19%", "motion": "stretches Sb–Te"}, {"frequency_cm-1": 95, "symmetry": "Ag", "relative_intensity": null, "raman_active": true, "kinetic_energy": "Sb 61%, Te 39%", "motion": "stretches Sb–Te"}, {"frequency_cm-1": 96, "symmetry": "Au (∥ b)", "relative_intensity": 0, "raman_active": false, "kinetic_energy": "Te 85%", "motion": "stretches Sb–Te"}, {"frequency_cm-1": 96, "symmetry": "Bg", "relative_intensity": null, "raman_active": true, "kinetic_energy": "Te 99%"}, {"frequency_cm-1": 97, "symmetry": "Au (∥ b)", "relative_intensity": 19, "raman_active": false, "kinetic_energy": "Te 84%, Sb 16%", "motion": "stretches Sb–Te"}, {"frequency_cm-1": 101, "symmetry": "Bu (⊥ b)", "relative_intensity": 4, "raman_active": false, "kinetic_energy": "Te 86%"}, {"frequency_cm-1": 103, "symmetry": "Au (∥ b)", "relative_intensity": 7, "raman_active": false, "kinetic_energy": "Te 64%, Sb 23%"}, {"frequency_cm-1": 105, "symmetry": "Bg", "relative_intensity": null, "raman_active": true, "kinetic_energy": "Te 81%", "motion": "stretches Bi–Te"}, {"frequency_cm-1": 106, "symmetry": "Bu (⊥ b)", "relative_intensity": 1, "raman_active": false, "kinetic_energy": "Te 94%"}, {"frequency_cm-1": 106, "symmetry": "Ag", "relative_intensity": null, "raman_active": true, "kinetic_energy": "Te 97%"}, {"frequency_cm-1": 108, "symmetry": "Bg", "relative_intensity": null, "raman_active": true, "kinetic_energy": "Te 65%, Sb 32%", "motion": "stretches Sb–Te"}, {"frequency_cm-1": 111, "symmetry": "Bu (⊥ b)", "relative_intensity": 5, "raman_active": false, "kinetic_energy": "Te 91%", "motion": "stretches Bi–Te"}, {"frequency_cm-1": 117, "symmetry": "Au (∥ b)", "relative_intensity": 5, "raman_active": false, "kinetic_energy": "Te 64%, Sb 31%", "motion": "stretches Sb–Te"}, {"frequency_cm-1": 119, "symmetry": "Ag", "relative_intensity": null, "raman_active": true, "kinetic_energy": "Te 84%"}, {"frequency_cm-1": 119, "symmetry": "Bu (⊥ b)", "relative_intensity": 16, "raman_active": false, "kinetic_energy": "Te 54%, Sb 43%", "motion": "stretches Sb–Te"}, {"frequency_cm-1": 119, "symmetry": "Bg", "relative_intensity": null, "raman_active": true, "kinetic_energy": "Te 65%, Sb 30%", "motion": "stretches Sb–Te"}, {"frequency_cm-1": 121, "symmetry": "Ag", "relative_intensity": null, "raman_active": true, "kinetic_energy": "Te 78%", "motion": "stretches Bi–Te"}, {"frequency_cm-1": 123, "symmetry": "Ag", "relative_intensity": null, "raman_active": true, "kinetic_energy": "Te 79%, Bi 18%", "motion": "stretches Bi–Te"}, {"frequency_cm-1": 133, "symmetry": "Bu (⊥ b)", "relative_intensity": 5, "raman_active": false, "kinetic_energy": "Te 54%, Sb 36%", "motion": "stretches Sb–Te"}, {"frequency_cm-1": 137, "symmetry": "Ag", "relative_intensity": null, "raman_active": true, "kinetic_energy": "Te 50%, Sb 45%", "motion": "stretches Sb–Te"}, {"frequency_cm-1": 138, "symmetry": "Bu (⊥ b)", "relative_intensity": 12, "raman_active": false, "kinetic_energy": "Te 48%, Sb 29%, Bi 22%", "motion": "stretches Sb–Te and Bi–Te"}, {"frequency_cm-1": 148, "symmetry": "Bu (⊥ b)", "relative_intensity": 5, "raman_active": false, "kinetic_energy": "Sb 53%, Te 43%", "motion": "stretches Sb–Te"}, {"frequency_cm-1": 149, "symmetry": "Ag", "relative_intensity": null, "raman_active": true, "kinetic_energy": "Sb 55%, Te 40%", "motion": "stretches Sb–Te"}, {"frequency_cm-1": 158, "symmetry": "Ag", "relative_intensity": null, "raman_active": true, "kinetic_energy": "Sb 55%, Te 44%", "motion": "stretches Sb–Te"}, {"frequency_cm-1": 159, "symmetry": "Bu (⊥ b)", "relative_intensity": 5, "raman_active": false, "kinetic_energy": "Sb 54%, Te 44%", "motion": "stretches Sb–Te"}, {"frequency_cm-1": 162, "symmetry": "Bu (⊥ b)", "relative_intensity": 3, "raman_active": false, "kinetic_energy": "Sb 53%, Te 44%", "motion": "stretches Sb–Te"}, {"frequency_cm-1": 163, "symmetry": "Ag", "relative_intensity": null, "raman_active": true, "kinetic_energy": "Sb 59%, Te 39%", "motion": "stretches Sb–Te"}, {"frequency_cm-1": 168, "symmetry": "Ag", "relative_intensity": null, "raman_active": true, "kinetic_energy": "Sb 58%, Te 42%", "motion": "stretches Sb–Te"}, {"frequency_cm-1": 170, "symmetry": "Bu (⊥ b)", "relative_intensity": 4, "raman_active": false, "kinetic_energy": "Sb 62%, Te 38%", "motion": "stretches Sb–Te"}]}, "structure": {"cell": {"a": 12.607, "b": 4.279, "c": 13.454, "beta": 106.85}, "sites": [["Bi", "2e", 0.1698, 0.25, 0.4765], ["Sb", "2e", 0.3565, 0.25, 0.9419], ["Sb", "2e", 0.5819, 0.25, 0.6393], ["Sb", "2e", 0.9349, 0.25, 0.1613], ["Te", "2e", 0.1313, 0.25, 0.9904], ["Te", "2e", 0.2493, 0.25, 0.2864], ["Te", "2e", 0.5726, 0.25, 0.8914], ["Te", "2e", 0.6163, 0.25, 0.4386], ["Te", "2e", 0.7408, 0.25, 0.226], ["Te", "2e", 0.9927, 0.25, 0.6297]], "relaxed_in": "r²SCAN+rVV10", "starting_structure": "a calculated one from the Alexandria database"}, "ground_state": {"method": "r²SCAN+rVV10", "program": "dft", "energy_above_hull_meV_per_atom": 38, "magnetic_order": "none"}, "notes_on_the_results": {"notes": ["The Born charges, as means over directions and each element's atoms, are 5.93 for Bi, 4.68 for Sb and −3.33 for Te. A line's dipole needn't follow from the mean Born charges, since their principal values run from 2.53 to 8.42 for Bi, from 1.37 to 7.08 for Sb and from −5.58 to −0.98 for Te.", "The lowest vibration at Γ, at 18 cm⁻¹, is too near zero to tell whether the crystal would distort.", "Spin–orbit coupling closes the gap in r²SCAN+rVV10, so these values, which leave it out, may be far off.", "The remaining notes are on the crystal's structure and ground state.", "The crystal lies 38 meV per atom above another structure of this formula, one from the Materials Project in space group Cm."]}, "run_times": {"this_property": ["r²SCAN+rVV10 finite-difference Γ-point phonons with their ground state, 2 runs (20 atoms): 18 min (56 k-points) and 69 min (224 k-points) on 16 vCPUs (Intel Xeon).", "r²SCAN DFPT permittivity and Born charges with their ground state (20 atoms, 56 k-points, 336-point k-mesh for the density and further k-points of its own for the field's response): 30 min on 32 vCPUs (Intel Xeon).", "Together these used 39 vCPU-hours."]}}